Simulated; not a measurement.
{"formula": "CdAl4As4Se", "space_group": "R3m", "property": "point defect", "of": {"defect": "Se vacancy"}, "method": {"name": "HSE06 supercell at one k-point, with the atoms held where r²SCAN left them after a search in PBEsol, and corrected for its size", "program": "VASP 6.6.1, with our DFT code for the band gap and the permittivities, and pydefect 0.10.1 for the correction", "known_error": "Seven anion vacancies' levels were 0.5 eV from measured ones on average."}, "notes": ["Charges from +2 to −2 were calculated, in a supercell of 70 atoms whose images lie 10.7 Å apart. There, at one mean-value k-point, away from Γ, VASP relaxed 14 defect structures with PBEsol, and then, with r²SCAN, the best at each charge that the defect held. A relaxation stops, often at its first step in the second functional, once it is predicted to gain under 4 meV more in the first or 8 meV in the second, and that gain is counted. One that runs out of steps may have up to 50 meV left. The size correction (after Kumagai and Oba) uses a static permittivity of 10.2 to 10.5 by axis.", "Only the nearest neighbours are listed, so longer bonds may be left out.", "The remaining notes are on the crystal's structure and ground state.", "The gap in r²SCAN is typically 20 to 30% too narrow, by our tests."], "caution": "Some of these results are doubtful; see the notes after them.", "values": {"host_band_gap_eV": 2.24, "stable_charges": null, "transition_levels": [{"charges": "+2/0", "above_valence_band_eV": null, "below_conduction_band_eV": null}, {"charges": "0/-1", "above_valence_band_eV": null, "below_conduction_band_eV": null}, {"charges": "-1/-2", "above_valence_band_eV": null, "below_conduction_band_eV": null}]}, "structure": {"cell": {"a": 4.05, "c": 50.354}, "sites": [["Cd", "3a", 0, 0, 0], ["Al", "3a", 0, 0, 0.1964], ["Al", "3a", 0, 0, 0.4], ["Al", "3a", 0, 0, 0.5944], ["Al", "3a", 0, 0, 0.7982], ["As", "3a", 0, 0, 0.0512], ["As", "3a", 0, 0, 0.2455], ["As", "3a", 0, 0, 0.4491], ["As", "3a", 0, 0, 0.8473], ["Se", "3a", 0, 0, 0.642]], "relaxed_in": "r²SCAN", "starting_structure": "a calculated one, made by putting other elements into a structure from the Materials Project or the Crystallography Open Database and relaxing it with the learned potential PET-OMat"}, "ground_state": {"method": "r²SCAN", "program": "our DFT code", "energy_above_hull_meV_per_atom": 11, "magnetic_order": "none"}, "notes_on_the_results": {"notes": ["VASP then ran HSE06 on four of the defect's structures and on the perfect cell, with the atoms held. Those are the states that were stable in r²SCAN or might become so, and the hybrid hasn't tested any other charge. The valence-band top is the perfect cell's highest level, moved by r²SCAN's step from its k-point to the true top, and the gap of 2.2 eV is HSE06's by our DFT code.", "As the Fermi level rises through the gap, the defect's charge seems to go from +2 to 0, then −1, then −2. (+2/0) isn't settled: at a charge of +1, not every starting structure settled in the search for a distortion that traps its electron. Whatever that state's energy, the charges +2 and 0 cross 0.45 eV above the valence-band top and 1.79 eV below the conduction-band bottom. The charge of 0 may not be stable at all, since the state at a charge of +1 may lie lower. (0/−1) isn't settled, and came out 1.81 eV above the valence-band top and 0.43 eV below the conduction-band bottom. (−1/−2) isn't settled, and came out 1.94 eV above the valence-band top and 0.30 eV below the conduction-band bottom.", "Counting from the valence-band top, the study from r²SCAN's energies, in the same gap, has (+2/0) unsettled at 0.32 eV; (0/−1) at 1.72 eV; (−1/−2) at 1.90 eV.", "At a charge of +2, its nearest Al (at first 2.40 Å away) moves about 0.55 Å outwards, and its 3 nearest Cd (at first 2.65 Å away) move about 0.35 Å outwards. At a charge of 0, its nearest Al (at first 2.40 Å away) moves about 0.05 Å outwards, and its 3 nearest Cd (at first 2.65 Å away) move about 0.6 Å inwards. At a charge of −1, with one unpaired electron and 37% of the atoms' spin on one Al and one Cd, one Cd atom nearby moves 1.1 Å towards the site, and then has 2 Se at 2.78 Å, 2 Cd at 2.95 Å, 1 Al at 3.05 Å and 1 As at 3.09 Å. At a charge of −2, one Cd atom nearby moves 1.6 Å towards the site, and then has 1 Al at 2.64 Å, 2 Se at 2.83 Å and 2 Cd at 2.95 Å.", "Not every starting structure settled in the search for a distortion that traps an electron at a charge of +2, so a lower state at a charge of +1 may have been missed."]}, "run_times": {"this_property": ["Our DFT code, r²SCAN single point (10 atoms, 49 k-points): 10 s on 4 vCPUs (AMD EPYC).", "Our DFT code, HSE06 single point with band energies (10 atoms, 49 k-points, bands at 1 k-point): 46 s on 16 vCPUs (AMD EPYC).", "Our DFT code, r²SCAN single point with band energies (10 atoms, 100 k-points, bands at 4 k-points): 12 s on 4 vCPUs (AMD EPYC).", "Our DFT code, r²SCAN DFPT Γ-point phonons, permittivity and Born charges with their ground state (10 atoms, 100 k-points, 675-point k-mesh for the density and further k-points of its own for the field's response): 54 s on 16 vCPUs (AMD EPYC).", "pydefect, finite-size charge corrections, 19 runs: 2 to 4 s each on 4 vCPUs, summing to 49 s.", "Its runs, timed or not, include those on the perfect crystal, and the semilocal search for the defect's structures."]}}